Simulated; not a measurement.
{"series": "A molecule breaks one of a surface atom's bonds (the etchant: HF; the surface: Si₀.₅Ge₀.₅(100)-(2×1), with one H on each dimer atom; the site: 1; the bond: to H; the atom's end groups: H; the atom's bonds to the solid: 3)", "what_changes": "the proton's relay", "about": "These values are gathered from the members' own records, and the series may have further members that aren't given here. A pair of members is compared in the methods that have both. The methods disagree on it if two put it in opposite orders, each by more than any stated margin, and it's otherwise too close to tell if one is within that margin. Signs are counted likewise. A percentage is null where the mean size is within the margin. Agreement between methods doesn't show that they're right.", "quantities": [{"quantity": "the barrier from the lowest earlier minimum on the surface to the saddle, in eV", "methods_and_checks": [{"for": ["HF"], "about": "Plane-wave PAW DFT on slabs in the DFT code, with no zero-point terms. A learned potential proposed the structures, r²SCAN+rVV10 converged them, and any other method is a single point on those. Where 17 saddles from the same search were set against experiments, mostly for small molecules on silicon and metals, r²SCAN+rVV10's energy from the gas was off by 0.38 eV on average (70% of their mean size), and too low in 16. Against seven measured activation energies of eliminations from silanes, halodisilanes and germanes in the gas, r²SCAN+rVV10 with zero-point terms was off by 0.18 eV on average (8%), and missed our mark on the changes between like reactions (0.28 eV off, or about 100% of their mean size). On those molecules ωB97M-V (7%) and CCSD(T) (5%) met our marks. The highest step of one atom's removal didn't predict the measured activation energies of eight whole etches of Si and SiO₂, and missed our mark. Three of those, all by halogens or their atoms, had a stage for which no path to a stable product was found, and the other five were off by 0.8 eV on average (about 80%). RPBE has no dispersion term, so can put a state that dispersion binds, as it does a large adsorbed molecule, far too high. The methods' agreement is therefore also counted without it."}, {"for": ["H₂O", "none"], "about": "Plane-wave PAW DFT on slabs in the DFT code, with no zero-point terms. A learned potential proposed the structures, r²SCAN+rVV10 converged them, and any other method is a single point on those. Where 17 saddles from the same search were set against experiments, mostly for small molecules on silicon and metals, r²SCAN+rVV10's energy from the gas was off by 0.38 eV on average (70% of their mean size), and too low in 16. Against seven measured activation energies of eliminations from silanes, halodisilanes and germanes in the gas, r²SCAN+rVV10 with zero-point terms was off by 0.18 eV on average (8%), and missed our mark on the changes between like reactions (0.28 eV off, or about 100% of their mean size). On those molecules ωB97M-V (7%) and CCSD(T) (5%) met our marks. The highest step of one atom's removal didn't predict the measured activation energies of eight whole etches of Si and SiO₂, and missed our mark. Three of those, all by halogens or their atoms, had a stage for which no path to a stable product was found, and the other five were off by 0.8 eV on average (about 80%). RPBE has no dispersion term, so can put a state that dispersion binds, as it does a large adsorbed molecule, far too high. The methods' agreement is therefore also counted without it. A value “on a cluster” is a hybrid's on the slab, corrected to the named method on a cluster that is cut from it, and so isn't independent of that hybrid's."}], "members": [{"member": "HF", "note": "Its own record lists a doubt. On its path the second molecule reacts by itself, and relays no proton, and the first only takes its place afterwards.", "r²SCAN+rVV10": 1.06, "HSE06-D3(BJ)": 1.21, "rev-vdW-DF2": 0.88, "RPBE": 1.12, "ωB97M-V": 1.28}, {"member": "H₂O", "note": "Its own record lists a doubt.", "r²SCAN+rVV10": 1.47, "CCSD(T) on a cluster": 1.98, "HSE06-D3(BJ)": 1.62, "rev-vdW-DF2": 1.29, "RPBE": 1.24, "ωB97M-V": 1.84}, {"member": "none", "note": "Its own record lists a doubt. ", "r²SCAN+rVV10": 1.26, "HSE06-D3(BJ)": 1.42, "rev-vdW-DF2": 1.08, "RPBE": 1.24, "ωB97M-V on a cluster": 1.43}], "agreement": {"margin": 0.03, "all methods but RPBE and CCSD(T) on a cluster and ωB97M-V on a cluster": {"on_each_member's_sign": {"agree": 3, "disagree": 0}, "on_each_pair's_order": {"agree": 3, "disagree": 0}}, "all methods": {"on_each_member's_sign": {"agree": 3, "disagree": 0}, "on_each_pair's_order": {"agree": 2, "disagree": 0, "too_close_to_tell": 1}}, "HSE06-D3(BJ) against r²SCAN+rVV10": {"on_each_member's_sign": {"agree": 3, "disagree": 0}, "on_each_pair's_order": {"agree": 3, "disagree": 0}, "mean_difference": 0.153, "mean_absolute_difference_as_percent_of_the_mean_size": 12.1, "mean_absolute_difference_in_changes_between_members_as_percent_of_their_mean_size": 2.4}, "rev-vdW-DF2 against r²SCAN+rVV10": {"on_each_member's_sign": {"agree": 3, "disagree": 0}, "on_each_pair's_order": {"agree": 3, "disagree": 0}, "mean_difference": -0.18, "mean_absolute_difference_as_percent_of_the_mean_size": 14.2, "mean_absolute_difference_in_changes_between_members_as_percent_of_their_mean_size": 0.0}, "ωB97M-V against r²SCAN+rVV10": {"on_each_member's_sign": {"agree": 2, "disagree": 0}, "on_each_pair's_order": {"agree": 1, "disagree": 0}, "mean_difference": 0.295, "mean_absolute_difference_as_percent_of_the_mean_size": 23.3, "mean_absolute_difference_in_changes_between_members_as_percent_of_their_mean_size": 36.6}, "RPBE against r²SCAN+rVV10": {"on_each_member's_sign": {"agree": 3, "disagree": 0}, "on_each_pair's_order": {"agree": 2, "disagree": 0, "too_close_to_tell": 1}, "mean_difference": -0.0633, "mean_absolute_difference_as_percent_of_the_mean_size": 8.2, "mean_absolute_difference_in_changes_between_members_as_percent_of_their_mean_size": 70.7}}}, {"quantity": "the largest rise on the whole way from the reactants to the products, any desorption included, in eV", "methods_and_checks": [{"for": ["HF"], "about": "Plane-wave PAW DFT on slabs in the DFT code, with no zero-point terms. A learned potential proposed the structures, r²SCAN+rVV10 converged them, and any other method is a single point on those. Where 17 saddles from the same search were set against experiments, mostly for small molecules on silicon and metals, r²SCAN+rVV10's energy from the gas was off by 0.38 eV on average (70% of their mean size), and too low in 16. Against seven measured activation energies of eliminations from silanes, halodisilanes and germanes in the gas, r²SCAN+rVV10 with zero-point terms was off by 0.18 eV on average (8%), and missed our mark on the changes between like reactions (0.28 eV off, or about 100% of their mean size). On those molecules ωB97M-V (7%) and CCSD(T) (5%) met our marks. The highest step of one atom's removal didn't predict the measured activation energies of eight whole etches of Si and SiO₂, and missed our mark. Three of those, all by halogens or their atoms, had a stage for which no path to a stable product was found, and the other five were off by 0.8 eV on average (about 80%). RPBE has no dispersion term, so can put a state that dispersion binds, as it does a large adsorbed molecule, far too high. The methods' agreement is therefore also counted without it."}, {"for": ["H₂O", "none"], "about": "Plane-wave PAW DFT on slabs in the DFT code, with no zero-point terms. A learned potential proposed the structures, r²SCAN+rVV10 converged them, and any other method is a single point on those. Where 17 saddles from the same search were set against experiments, mostly for small molecules on silicon and metals, r²SCAN+rVV10's energy from the gas was off by 0.38 eV on average (70% of their mean size), and too low in 16. Against seven measured activation energies of eliminations from silanes, halodisilanes and germanes in the gas, r²SCAN+rVV10 with zero-point terms was off by 0.18 eV on average (8%), and missed our mark on the changes between like reactions (0.28 eV off, or about 100% of their mean size). On those molecules ωB97M-V (7%) and CCSD(T) (5%) met our marks. The highest step of one atom's removal didn't predict the measured activation energies of eight whole etches of Si and SiO₂, and missed our mark. Three of those, all by halogens or their atoms, had a stage for which no path to a stable product was found, and the other five were off by 0.8 eV on average (about 80%). RPBE has no dispersion term, so can put a state that dispersion binds, as it does a large adsorbed molecule, far too high. The methods' agreement is therefore also counted without it. A value “on a cluster” is a hybrid's on the slab, corrected to the named method on a cluster that is cut from it, and so isn't independent of that hybrid's."}], "members": [{"member": "HF", "note": "Its own record lists a doubt. On its path the second molecule reacts by itself, and relays no proton, and the first only takes its place afterwards.", "r²SCAN+rVV10": 1.06, "HSE06-D3(BJ)": 1.21, "rev-vdW-DF2": 0.88, "RPBE": 1.12, "ωB97M-V": 1.28}, {"member": "H₂O", "note": "Its own record lists a doubt.", "r²SCAN+rVV10": 1.47, "CCSD(T) on a cluster": 1.98, "HSE06-D3(BJ)": 1.62, "rev-vdW-DF2": 1.29, "RPBE": 1.28, "ωB97M-V": 1.84}, {"member": "none", "note": "Its own record lists a doubt. ", "r²SCAN+rVV10": 1.26, "HSE06-D3(BJ)": 1.42, "rev-vdW-DF2": 1.08, "RPBE": 1.28, "ωB97M-V on a cluster": 1.43}], "agreement": {"margin": 0.03, "all methods but RPBE and CCSD(T) on a cluster and ωB97M-V on a cluster": {"on_each_member's_sign": {"agree": 3, "disagree": 0}, "on_each_pair's_order": {"agree": 3, "disagree": 0}}, "all methods": {"on_each_member's_sign": {"agree": 3, "disagree": 0}, "on_each_pair's_order": {"agree": 2, "disagree": 0, "too_close_to_tell": 1}}, "HSE06-D3(BJ) against r²SCAN+rVV10": {"on_each_member's_sign": {"agree": 3, "disagree": 0}, "on_each_pair's_order": {"agree": 3, "disagree": 0}, "mean_difference": 0.153, "mean_absolute_difference_as_percent_of_the_mean_size": 12.1, "mean_absolute_difference_in_changes_between_members_as_percent_of_their_mean_size": 2.4}, "rev-vdW-DF2 against r²SCAN+rVV10": {"on_each_member's_sign": {"agree": 3, "disagree": 0}, "on_each_pair's_order": {"agree": 3, "disagree": 0}, "mean_difference": -0.18, "mean_absolute_difference_as_percent_of_the_mean_size": 14.2, "mean_absolute_difference_in_changes_between_members_as_percent_of_their_mean_size": 0.0}, "ωB97M-V against r²SCAN+rVV10": {"on_each_member's_sign": {"agree": 2, "disagree": 0}, "on_each_pair's_order": {"agree": 1, "disagree": 0}, "mean_difference": 0.295, "mean_absolute_difference_as_percent_of_the_mean_size": 23.3, "mean_absolute_difference_in_changes_between_members_as_percent_of_their_mean_size": 36.6}, "RPBE against r²SCAN+rVV10": {"on_each_member's_sign": {"agree": 3, "disagree": 0}, "on_each_pair's_order": {"agree": 2, "disagree": 0, "too_close_to_tell": 1}, "mean_difference": -0.0367, "mean_absolute_difference_as_percent_of_the_mean_size": 7.1, "mean_absolute_difference_in_changes_between_members_as_percent_of_their_mean_size": 61.0}}}, {"quantity": "the saddle's energy from the gas, in eV", "methods_and_checks": [{"for": ["HF"], "about": "Plane-wave PAW DFT on slabs in the DFT code, with no zero-point terms. A learned potential proposed the structures, r²SCAN+rVV10 converged them, and any other method is a single point on those. Where 17 saddles from the same search were set against experiments, mostly for small molecules on silicon and metals, r²SCAN+rVV10's energy from the gas was off by 0.38 eV on average (70% of their mean size), and too low in 16. Against seven measured activation energies of eliminations from silanes, halodisilanes and germanes in the gas, r²SCAN+rVV10 with zero-point terms was off by 0.18 eV on average (8%), and missed our mark on the changes between like reactions (0.28 eV off, or about 100% of their mean size). On those molecules ωB97M-V (7%) and CCSD(T) (5%) met our marks. The highest step of one atom's removal didn't predict the measured activation energies of eight whole etches of Si and SiO₂, and missed our mark. Three of those, all by halogens or their atoms, had a stage for which no path to a stable product was found, and the other five were off by 0.8 eV on average (about 80%). RPBE has no dispersion term, so can put a state that dispersion binds, as it does a large adsorbed molecule, far too high. The methods' agreement is therefore also counted without it."}, {"for": ["H₂O", "none"], "about": "Plane-wave PAW DFT on slabs in the DFT code, with no zero-point terms. A learned potential proposed the structures, r²SCAN+rVV10 converged them, and any other method is a single point on those. Where 17 saddles from the same search were set against experiments, mostly for small molecules on silicon and metals, r²SCAN+rVV10's energy from the gas was off by 0.38 eV on average (70% of their mean size), and too low in 16. Against seven measured activation energies of eliminations from silanes, halodisilanes and germanes in the gas, r²SCAN+rVV10 with zero-point terms was off by 0.18 eV on average (8%), and missed our mark on the changes between like reactions (0.28 eV off, or about 100% of their mean size). On those molecules ωB97M-V (7%) and CCSD(T) (5%) met our marks. The highest step of one atom's removal didn't predict the measured activation energies of eight whole etches of Si and SiO₂, and missed our mark. Three of those, all by halogens or their atoms, had a stage for which no path to a stable product was found, and the other five were off by 0.8 eV on average (about 80%). RPBE has no dispersion term, so can put a state that dispersion binds, as it does a large adsorbed molecule, far too high. The methods' agreement is therefore also counted without it. A value “on a cluster” is a hybrid's on the slab, corrected to the named method on a cluster that is cut from it, and so isn't independent of that hybrid's."}], "members": [{"member": "HF", "note": "Its own record lists a doubt. On its path the second molecule reacts by itself, and relays no proton, and the first only takes its place afterwards.", "r²SCAN+rVV10": 0.45, "HSE06-D3(BJ)": 0.72, "rev-vdW-DF2": 0.37, "RPBE": 1.07, "ωB97M-V": 0.77}, {"member": "H₂O", "note": "Its own record lists a doubt.", "r²SCAN+rVV10": 0.66, "CCSD(T) on a cluster": 1.31, "HSE06-D3(BJ)": 0.94, "rev-vdW-DF2": 0.62, "RPBE": 1.28, "ωB97M-V": 1.1}, {"member": "none", "note": "Its own record lists a doubt. ", "r²SCAN+rVV10": 1.02, "HSE06-D3(BJ)": 1.22, "rev-vdW-DF2": 0.88, "RPBE": 1.28, "ωB97M-V on a cluster": 1.25}], "agreement": {"margin": 0.03, "all methods but RPBE and CCSD(T) on a cluster and ωB97M-V on a cluster": {"on_each_member's_sign": {"agree": 3, "disagree": 0}, "on_each_pair's_order": {"agree": 3, "disagree": 0}}, "all methods": {"on_each_member's_sign": {"agree": 3, "disagree": 0}, "on_each_pair's_order": {"agree": 2, "disagree": 0, "too_close_to_tell": 1}}, "HSE06-D3(BJ) against r²SCAN+rVV10": {"on_each_member's_sign": {"agree": 3, "disagree": 0}, "on_each_pair's_order": {"agree": 3, "disagree": 0}, "mean_difference": 0.25, "mean_absolute_difference_as_percent_of_the_mean_size": 35.2, "mean_absolute_difference_in_changes_between_members_as_percent_of_their_mean_size": 14.0}, "rev-vdW-DF2 against r²SCAN+rVV10": {"on_each_member's_sign": {"agree": 3, "disagree": 0}, "on_each_pair's_order": {"agree": 3, "disagree": 0}, "mean_difference": -0.0867, "mean_absolute_difference_as_percent_of_the_mean_size": 12.2, "mean_absolute_difference_in_changes_between_members_as_percent_of_their_mean_size": 17.5}, "ωB97M-V against r²SCAN+rVV10": {"on_each_member's_sign": {"agree": 2, "disagree": 0}, "on_each_pair's_order": {"agree": 1, "disagree": 0}, "mean_difference": 0.38, "mean_absolute_difference_as_percent_of_the_mean_size": 68.5, "mean_absolute_difference_in_changes_between_members_as_percent_of_their_mean_size": 57.1}, "RPBE against r²SCAN+rVV10": {"on_each_member's_sign": {"agree": 3, "disagree": 0}, "on_each_pair's_order": {"agree": 2, "disagree": 0, "too_close_to_tell": 1}, "mean_difference": 0.5, "mean_absolute_difference_as_percent_of_the_mean_size": 70.4, "mean_absolute_difference_in_changes_between_members_as_percent_of_their_mean_size": 63.2}}}, {"quantity": "the adsorption energy, in eV", "methods_and_checks": [{"for": ["HF"], "about": "Plane-wave PAW DFT on slabs in the DFT code, with no zero-point terms. A learned potential proposed the structures, r²SCAN+rVV10 converged them, and any other method is a single point on those. Where 17 saddles from the same search were set against experiments, mostly for small molecules on silicon and metals, r²SCAN+rVV10's energy from the gas was off by 0.38 eV on average (70% of their mean size), and too low in 16. Against seven measured activation energies of eliminations from silanes, halodisilanes and germanes in the gas, r²SCAN+rVV10 with zero-point terms was off by 0.18 eV on average (8%), and missed our mark on the changes between like reactions (0.28 eV off, or about 100% of their mean size). On those molecules ωB97M-V (7%) and CCSD(T) (5%) met our marks. The highest step of one atom's removal didn't predict the measured activation energies of eight whole etches of Si and SiO₂, and missed our mark. Three of those, all by halogens or their atoms, had a stage for which no path to a stable product was found, and the other five were off by 0.8 eV on average (about 80%). RPBE has no dispersion term, so can put a state that dispersion binds, as it does a large adsorbed molecule, far too high. The methods' agreement is therefore also counted without it."}, {"for": ["H₂O", "none"], "about": "Plane-wave PAW DFT on slabs in the DFT code, with no zero-point terms. A learned potential proposed the structures, r²SCAN+rVV10 converged them, and any other method is a single point on those. Where 17 saddles from the same search were set against experiments, mostly for small molecules on silicon and metals, r²SCAN+rVV10's energy from the gas was off by 0.38 eV on average (70% of their mean size), and too low in 16. Against seven measured activation energies of eliminations from silanes, halodisilanes and germanes in the gas, r²SCAN+rVV10 with zero-point terms was off by 0.18 eV on average (8%), and missed our mark on the changes between like reactions (0.28 eV off, or about 100% of their mean size). On those molecules ωB97M-V (7%) and CCSD(T) (5%) met our marks. The highest step of one atom's removal didn't predict the measured activation energies of eight whole etches of Si and SiO₂, and missed our mark. Three of those, all by halogens or their atoms, had a stage for which no path to a stable product was found, and the other five were off by 0.8 eV on average (about 80%). RPBE has no dispersion term, so can put a state that dispersion binds, as it does a large adsorbed molecule, far too high. The methods' agreement is therefore also counted without it. A value “on a cluster” is a hybrid's on the slab, corrected to the named method on a cluster that is cut from it, and so isn't independent of that hybrid's."}], "members": [{"member": "HF", "note": "Its own record lists a doubt. On its path the second molecule reacts by itself, and relays no proton, and the first only takes its place afterwards.", "r²SCAN+rVV10": -0.6, "HSE06-D3(BJ)": -0.5, "rev-vdW-DF2": -0.51, "RPBE": -0.05, "ωB97M-V": -0.52}, {"member": "H₂O", "note": "Its own record lists a doubt.", "r²SCAN+rVV10": -0.8, "CCSD(T) on a cluster": -0.67, "HSE06-D3(BJ)": -0.68, "rev-vdW-DF2": -0.67, "RPBE": 0.04, "ωB97M-V": -0.74}, {"member": "none", "note": "Its own record lists a doubt.", "r²SCAN+rVV10": -0.24, "HSE06-D3(BJ)": -0.19, "rev-vdW-DF2": -0.19, "RPBE": 0.03, "ωB97M-V on a cluster": -0.19}], "agreement": {"margin": 0.03, "all methods but RPBE and CCSD(T) on a cluster and ωB97M-V on a cluster": {"on_each_member's_sign": {"agree": 3, "disagree": 0}, "on_each_pair's_order": {"agree": 3, "disagree": 0}}, "all methods": {"on_each_member's_sign": {"agree": 1, "disagree": 1, "too_close_to_tell": 1}, "on_each_pair's_order": {"agree": 1, "disagree": 1, "too_close_to_tell": 1}}, "HSE06-D3(BJ) against r²SCAN+rVV10": {"on_each_member's_sign": {"agree": 3, "disagree": 0}, "on_each_pair's_order": {"agree": 3, "disagree": 0}, "mean_difference": 0.09, "mean_absolute_difference_as_percent_of_the_mean_size": 16.5, "mean_absolute_difference_in_changes_between_members_as_percent_of_their_mean_size": 12.5}, "rev-vdW-DF2 against r²SCAN+rVV10": {"on_each_member's_sign": {"agree": 3, "disagree": 0}, "on_each_pair's_order": {"agree": 3, "disagree": 0}, "mean_difference": 0.09, "mean_absolute_difference_as_percent_of_the_mean_size": 16.5, "mean_absolute_difference_in_changes_between_members_as_percent_of_their_mean_size": 14.3}, "ωB97M-V against r²SCAN+rVV10": {"on_each_member's_sign": {"agree": 2, "disagree": 0}, "on_each_pair's_order": {"agree": 1, "disagree": 0}, "mean_difference": 0.07, "mean_absolute_difference_as_percent_of_the_mean_size": 10.0, "mean_absolute_difference_in_changes_between_members_as_percent_of_their_mean_size": 10.0}, "RPBE against r²SCAN+rVV10": {"on_each_member's_sign": {"agree": 1, "disagree": 1, "too_close_to_tell": 1}, "on_each_pair's_order": {"agree": 1, "disagree": 1, "too_close_to_tell": 1}, "mean_difference": 0.553, "mean_absolute_difference_as_percent_of_the_mean_size": 101.2, "mean_absolute_difference_in_changes_between_members_as_percent_of_their_mean_size": 101.8}}}, {"quantity": "the reaction energy, in eV", "methods_and_checks": [{"for": ["HF"], "about": "Plane-wave PAW DFT on slabs in the DFT code, with no zero-point terms. A learned potential proposed the structures, r²SCAN+rVV10 converged them, and any other method is a single point on those. Where 17 saddles from the same search were set against experiments, mostly for small molecules on silicon and metals, r²SCAN+rVV10's energy from the gas was off by 0.38 eV on average (70% of their mean size), and too low in 16. Against seven measured activation energies of eliminations from silanes, halodisilanes and germanes in the gas, r²SCAN+rVV10 with zero-point terms was off by 0.18 eV on average (8%), and missed our mark on the changes between like reactions (0.28 eV off, or about 100% of their mean size). On those molecules ωB97M-V (7%) and CCSD(T) (5%) met our marks. The highest step of one atom's removal didn't predict the measured activation energies of eight whole etches of Si and SiO₂, and missed our mark. Three of those, all by halogens or their atoms, had a stage for which no path to a stable product was found, and the other five were off by 0.8 eV on average (about 80%). RPBE has no dispersion term, so can put a state that dispersion binds, as it does a large adsorbed molecule, far too high. The methods' agreement is therefore also counted without it. A relay comes back unchanged, so it can't change this energy. Any differences here only show which forms of the surface and the product each case's search found."}, {"for": ["H₂O", "none"], "about": "Plane-wave PAW DFT on slabs in the DFT code, with no zero-point terms. A learned potential proposed the structures, r²SCAN+rVV10 converged them, and any other method is a single point on those. Where 17 saddles from the same search were set against experiments, mostly for small molecules on silicon and metals, r²SCAN+rVV10's energy from the gas was off by 0.38 eV on average (70% of their mean size), and too low in 16. Against seven measured activation energies of eliminations from silanes, halodisilanes and germanes in the gas, r²SCAN+rVV10 with zero-point terms was off by 0.18 eV on average (8%), and missed our mark on the changes between like reactions (0.28 eV off, or about 100% of their mean size). On those molecules ωB97M-V (7%) and CCSD(T) (5%) met our marks. The highest step of one atom's removal didn't predict the measured activation energies of eight whole etches of Si and SiO₂, and missed our mark. Three of those, all by halogens or their atoms, had a stage for which no path to a stable product was found, and the other five were off by 0.8 eV on average (about 80%). RPBE has no dispersion term, so can put a state that dispersion binds, as it does a large adsorbed molecule, far too high. The methods' agreement is therefore also counted without it. A value “on a cluster” is a hybrid's on the slab, corrected to the named method on a cluster that is cut from it, and so isn't independent of that hybrid's. A relay comes back unchanged, so it can't change this energy. Any differences here only show which forms of the surface and the product each case's search found."}], "members": [{"member": "HF", "note": "Its own record lists a doubt. On its path the second molecule reacts by itself, and relays no proton, and the first only takes its place afterwards.", "r²SCAN+rVV10": -0.38, "HSE06-D3(BJ)": -0.21, "rev-vdW-DF2": -0.4, "RPBE": -0.32, "ωB97M-V": -0.27}, {"member": "H₂O", "note": "Its own record lists a doubt.", "r²SCAN+rVV10": -0.39, "CCSD(T) on a cluster": -0.21, "HSE06-D3(BJ)": -0.21, "rev-vdW-DF2": -0.4, "RPBE": -0.32, "ωB97M-V": -0.27}, {"member": "none", "note": "Its own record lists a doubt.", "r²SCAN+rVV10": -0.38, "HSE06-D3(BJ)": -0.21, "rev-vdW-DF2": -0.4, "RPBE": -0.32, "ωB97M-V on a cluster": -0.29}], "agreement": {"margin": 0.03, "all methods but RPBE and CCSD(T) on a cluster and ωB97M-V on a cluster": {"on_each_member's_sign": {"agree": 3, "disagree": 0}, "on_each_pair's_order": {"agree": 0, "disagree": 0, "too_close_to_tell": 3}}, "all methods": {"on_each_member's_sign": {"agree": 3, "disagree": 0}, "on_each_pair's_order": {"agree": 0, "disagree": 0, "too_close_to_tell": 3}}, "HSE06-D3(BJ) against r²SCAN+rVV10": {"on_each_member's_sign": {"agree": 3, "disagree": 0}, "on_each_pair's_order": {"agree": 0, "disagree": 0, "too_close_to_tell": 3}, "mean_difference": 0.173, "mean_absolute_difference_as_percent_of_the_mean_size": 45.2, "mean_absolute_difference_in_changes_between_members_as_percent_of_their_mean_size": null}, "rev-vdW-DF2 against r²SCAN+rVV10": {"on_each_member's_sign": {"agree": 3, "disagree": 0}, "on_each_pair's_order": {"agree": 0, "disagree": 0, "too_close_to_tell": 3}, "mean_difference": -0.0167, "mean_absolute_difference_as_percent_of_the_mean_size": 4.3, "mean_absolute_difference_in_changes_between_members_as_percent_of_their_mean_size": null}, "ωB97M-V against r²SCAN+rVV10": {"on_each_member's_sign": {"agree": 2, "disagree": 0}, "on_each_pair's_order": {"agree": 0, "disagree": 0, "too_close_to_tell": 1}, "mean_difference": 0.115, "mean_absolute_difference_as_percent_of_the_mean_size": 29.9, "mean_absolute_difference_in_changes_between_members_as_percent_of_their_mean_size": null}, "RPBE against r²SCAN+rVV10": {"on_each_member's_sign": {"agree": 3, "disagree": 0}, "on_each_pair's_order": {"agree": 0, "disagree": 0, "too_close_to_tell": 3}, "mean_difference": 0.0633, "mean_absolute_difference_as_percent_of_the_mean_size": 16.5, "mean_absolute_difference_in_changes_between_members_as_percent_of_their_mean_size": null}}}]}